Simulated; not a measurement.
{"material": "YGa on CdTe(001)", "family": "metallic compounds on III–V and II–VI semiconductors", "design": {"semiconductor": "CdTe", "face": "(001)", "contact": "YGa"}, "name": "YGa on CdTe(001)", "semiconductor": "CdTe", "semiconductor_face": "(001)", "contact": "YGa", "contact_structure": "relaxed from COD 2310244", "contact_space_group": "Cmcm", "spin": "none, so any magnetic order is left out", "terminating_element": null, "segregated_element": null, "method": "Periodic cells of alternating semiconductor and contact, each with two interfaces and its own orientation of the contact, which takes the strain. The learned potential PET-MAD chose each cell's endings and arrangement. Our DFT code then relaxed all but the semiconductor's middle in r²SCAN (PAW, 480 eV). A barrier joins r²SCAN's Fermi level to the bulk's HSE06 band edges through the electrostatic potential in that middle, with spin–orbit coupling in the valence edge. It and the interface energy are means of the cell's two interfaces. The interface energy is against the bulk semiconductor and the strained contact, whose strain energy is the learned potential's, at the chemical potentials given, which are in the middle of any range that is left free, and against the pure element for any added atoms. That with no reservoir has each cell at the potentials that favour it least, of those that the two crystals allow. A relaxation has settled once its forces are under 0.12 eV/Å and the next step promises under 0.03 eV, or once they are under 0.35 eV/Å and two steps have gained under 0.03 eV.", "check_against_measurements": {"summary": "This method failed its comparison with measurements on such contacts. Against 47 published barriers of cleanly laid contacts on III–V crystals, nearly all pure metals and two on an antimony-covered face, it was 0.30 eV off (root mean square), and 0.19 eV too low on average. The difference between two contacts on one crystal was 0.22 eV off, which is worse than the 0.17 eV of predicting none, though the difference between two semiconductors under one metal did beat that. These compounds, the ordered alloys and interface energies are unchecked. So these values are this method's, and aren't known to be a real contact's.", "properties": {}}, "notes": ["every interface is clean and at 0 K; the search lets the outer 3 to 4 Å of each crystal mix, which for a reactive metal can take up most or all of the contact, as that may be only 11 Å thick", "the search is short and can miss the lowest arrangement, and the barriers have no image lowering or band bending", "the k-mesh is shifted to leave out the zone's centre, so states at a band's very edge aren't sampled; a negative barrier means that the Fermi level lies in the band, and its size is rough", "VASP supplied the band edges' small steps from the k-mesh to the true extrema, and the spin–orbit shift", "the comparison with measurements above has no II–VI crystal; in a separate one, electron barriers on ZnS, ZnTe and CdTe were nearly 0.4 eV too low"], "caution": "Some of these results are doubtful; see the notes after them.", "electron_barrier_eV": 0.41, "hole_barrier_eV": 0.83, "hse06_band_gap_eV": 1.24, "interface_energy_J_per_m2": -0.97, "interface_energy_with_no_reservoir_J_per_m2": -0.0, "values_are": "means over the cells", "cells_without_a_result": 0, "barrier_standard_error_eV": 0.14, "barrier_standard_error_is": "from the 0.14 eV by which such a contact's cells usually scatter", "chemical_potentials_against_the_elements_eV": {"Cd": -0.57, "Te": -0.57, "Y": -0.78, "Ga": -0.78}, "cells": [{"contact_face": "(010)", "contact_strains_percent": [2.1, -4.4], "area_angstrom2": 86.1, "formula": "Cd28Ga20Te34Y29", "electron_barrier_eV": 0.41, "hole_barrier_eV": 0.83, "interface_energy_J_per_m2": -0.97, "rough_electron_barriers_at_the_semiconductors_upper_and_lower_faces_from_the_field_in_its_middle_eV": [0.33, 0.49], "k_mesh": [4, 4, 1], "largest_force_eV_per_angstrom": 0.05, "relaxation_settled": true, "thickest_mixed_layer_angstrom": 0.0, "contact_atoms": 49, "contact_atoms_over_3.6_angstrom_from_the_semiconductors": 30, "structure_from_the_learned_potential": {"lattice_angstrom": [[9.278, 0.0, 0.0], [0.0, 9.278, 0.0], [-2.849, -3.673, 39.121]], "species": ["Ga", "Ga", "Ga", "Ga", "Ga", "Y", "Y", "Y", "Y", "Y", "Y", "Y", "Y", "Y", "Te", "Te", "Te", "Te", "Te", "Cd", "Cd", "Cd", "Cd", "Te", "Te", "Te", "Te", "Cd", "Cd", "Cd", "Cd", "Te", "Te", "Te", "Te", "Cd", "Cd", "Cd", "Cd", "Te", "Te", "Te", "Te", "Cd", "Cd", "Cd", "Cd", "Te", "Te", "Te", "Te", "Cd", "Cd", "Cd", "Cd", "Te", "Te", "Te", "Te", "Cd", "Cd", "Cd", "Cd", "Te", "Te", "Te", "Te", "Cd", "Cd", "Cd", "Cd", "Te", "Te", "Te", "Te", "Te", "Y", "Y", "Y", "Y", "Y", "Y", "Y", "Y", "Y", "Y", "Ga", "Ga", "Ga", "Ga", "Ga", "Ga", "Ga", "Ga", "Ga", "Ga", "Y", "Y", "Y", "Y", "Y", "Y", "Y", "Y", "Y", "Y", "Ga", "Ga", "Ga", "Ga", "Ga"], "cartesian_positions_angstrom": [[4.206, 7.919, -16.161], [2.368, 2.374, -15.884], [6.055, 4.193, -15.88], [7.936, 0.48, -15.893], [0.514, 6.089, -15.871], [8.846, 3.284, -15.303], [5.128, 1.359, -15.327], [6.932, 6.997, -15.322], [1.495, 8.85, -15.244], [3.314, 5.217, -15.241], [2.361, 2.386, -12.874], [0.489, 6.12, -12.83], [7.869, 0.462, -12.788], [6.063, 4.161, -12.765], [6.909, 6.974, -12.302], [5.039, 1.315, -12.285], [8.884, 3.275, -12.179], [3.288, 5.164, -12.075], [1.426, 8.885, -12.051], [5.884, 0.158, -9.656], [8.639, 9.219, -9.584], [5.235, 4.754, -9.562], [7.973, 4.452, -9.508], [0.006, 6.772, -8.312], [4.662, 7.178, -8.254], [4.607, 2.324, -8.196], [0.014, 2.303, -8.139], [6.928, 2.315, -6.534], [6.982, 6.958, -6.581], [2.334, 2.32, -6.52], [2.324, 6.958, -6.597], [6.959, 4.639, -4.92], [6.959, 9.278, -4.92], [2.32, 4.639, -4.92], [2.32, 9.278, -4.92], [0.0, 0.0, -3.28], [0.0, 4.639, -3.28], [4.639, 0.0, -3.28], [4.639, 4.639, -3.28], [0.0, 2.32, -1.64], [0.0, 6.959, -1.64], [4.639, 2.32, -1.64], [4.639, 6.959, -1.64], [2.32, 6.959, 0.0], [2.32, 2.32, 0.0], [6.959, 6.959, 0.0], [6.959, 2.32, 0.0], [2.32, 9.278, 1.64], [2.32, 4.639, 1.64], [6.959, 9.278, 1.64], [6.959, 4.639, 1.64], [4.639, 4.639, 3.28], [4.639, 0.0, 3.28], [9.278, 4.639, 3.28], [9.278, 0.0, 3.28], [4.639, 6.959, 4.92], [4.639, 2.32, 4.92], [9.278, 6.959, 4.92], [9.278, 2.32, 4.92], [6.961, 2.338, 6.586], [6.961, 6.974, 6.586], [2.32, 2.308, 6.528], [2.322, 6.963, 6.511], [2.358, 4.664, 8.145], [2.27, 9.247, 8.169], [7.12, 4.664, 8.3], [6.803, 0.012, 8.295], [4.465, 1.209, 9.511], [0.18, 3.46, 9.539], [4.706, 3.937, 9.609], [9.213, 0.741, 9.622], [5.047, 6.081, 12.079], [8.825, 7.959, 12.084], [1.37, 4.309, 12.226], [3.229, 0.46, 12.231], [6.937, 2.381, 12.27], [0.45, 1.496, 12.916], [4.146, 3.268, 12.92], [7.834, 5.196, 12.999], [6.038, 8.846, 13.006], [2.299, 7.024, 13.052], [5.076, 6.09, 15.345], [8.795, 7.954, 15.348], [1.362, 4.24, 15.383], [3.233, 0.522, 15.384], [6.937, 2.379, 15.385], [4.152, 3.311, 15.984], [0.446, 1.449, 15.988], [6.014, 8.868, 15.999], [7.859, 5.174, 15.99], [2.298, 7.025, 16.016], [7.868, 0.513, 17.658], [2.3, 2.382, 17.649], [0.435, 6.099, 17.66], [6.006, 4.246, 17.647], [4.162, 7.95, 17.667], [8.784, 3.308, 18.392], [3.231, 5.17, 18.385], [1.369, 8.882, 18.401], [6.933, 7.02, 18.401], [5.086, 1.458, 18.404], [7.861, 0.527, 20.82], [2.302, 2.356, 20.786], [0.415, 6.133, 20.789], [6.014, 4.249, 20.804], [4.159, 7.97, 20.816], [8.758, 3.303, 21.489], [3.25, 5.188, 21.459], [1.364, 8.895, 21.571], [6.936, 7.019, 21.576], [5.089, 1.465, 21.567]]}, "structure_relaxed_in_r2scan": {"lattice_angstrom": [[9.278, 0.0, 0.0], [0.0, 9.278, 0.0], [-2.845, -3.682, 39.123]], "species": ["Ga", "Ga", "Ga", "Ga", "Ga", "Y", "Y", "Y", "Y", "Y", "Y", "Y", "Y", "Y", "Te", "Te", "Te", "Te", "Te", "Cd", "Cd", "Cd", "Cd", "Te", "Te", "Te", "Te", "Cd", "Cd", "Cd", "Cd", "Te", "Te", "Te", "Te", "Cd", "Cd", "Cd", "Cd", "Te", "Te", "Te", "Te", "Cd", "Cd", "Cd", "Cd", "Te", "Te", "Te", "Te", "Cd", "Cd", "Cd", "Cd", "Te", "Te", "Te", "Te", "Cd", "Cd", "Cd", "Cd", "Te", "Te", "Te", "Te", "Cd", "Cd", "Cd", "Cd", "Te", "Te", "Te", "Te", "Te", "Y", "Y", "Y", "Y", "Y", "Y", "Y", "Y", "Y", "Y", "Ga", "Ga", "Ga", "Ga", "Ga", "Ga", "Ga", "Ga", "Ga", "Ga", "Y", "Y", "Y", "Y", "Y", "Y", "Y", "Y", "Y", "Y", "Ga", "Ga", "Ga", "Ga", "Ga"], "cartesian_positions_angstrom": [[4.2, 7.917, -16.16], [2.373, 2.37, -15.898], [6.049, 4.191, -15.873], [7.938, 0.48, -15.887], [0.51, 6.099, -15.88], [8.859, 3.287, -15.331], [5.116, 1.354, -15.357], [6.92, 6.993, -15.333], [1.501, 8.858, -15.254], [3.324, 5.212, -15.262], [2.361, 2.377, -12.92], [0.484, 6.106, -12.844], [7.902, 0.467, -12.783], [6.075, 4.176, -12.752], [6.92, 6.989, -12.304], [5.062, 1.325, -12.308], [8.892, 3.271, -12.18], [3.272, 5.146, -12.082], [1.443, 8.859, -12.045], [5.906, 0.143, -9.663], [8.651, 9.256, -9.586], [5.216, 4.718, -9.572], [7.946, 4.478, -9.526], [0.015, 6.784, -8.315], [4.643, 7.165, -8.269], [4.589, 2.29, -8.182], [0.032, 2.344, -8.125], [6.929, 2.316, -6.545], [6.966, 6.959, -6.595], [2.336, 2.319, -6.503], [2.323, 6.958, -6.594], [6.959, 4.639, -4.92], [6.959, 9.278, -4.92], [2.32, 4.639, -4.92], [2.32, 9.278, -4.92], [0.0, 0.0, -3.28], [0.0, 4.639, -3.28], [4.639, 0.0, -3.28], [4.639, 4.639, -3.28], [0.0, 2.32, -1.64], [0.0, 6.959, -1.64], [4.639, 2.32, -1.64], [4.639, 6.959, -1.64], [2.32, 6.959, 0.0], [2.32, 2.32, 0.0], [6.959, 6.959, 0.0], [6.959, 2.32, 0.0], [2.32, 9.278, 1.64], [2.32, 4.639, 1.64], [6.959, 9.278, 1.64], [6.959, 4.639, 1.64], [4.639, 4.639, 3.28], [4.639, 0.0, 3.28], [9.278, 4.639, 3.28], [9.278, 0.0, 3.28], [4.639, 6.959, 4.92], [4.639, 2.32, 4.92], [9.278, 6.959, 4.92], [9.278, 2.32, 4.92], [6.959, 2.333, 6.602], [6.958, 6.972, 6.599], [2.319, 2.321, 6.535], [2.319, 6.967, 6.49], [2.324, 4.688, 8.133], [2.299, 9.24, 8.146], [7.126, 4.662, 8.316], [6.786, 0.007, 8.318], [4.446, 1.258, 9.545], [0.183, 3.416, 9.565], [4.672, 3.984, 9.617], [9.235, 0.693, 9.628], [5.05, 6.082, 12.079], [8.824, 7.946, 12.092], [1.362, 4.298, 12.239], [3.235, 0.458, 12.241], [6.937, 2.374, 12.29], [0.448, 1.483, 12.902], [4.15, 3.269, 12.908], [7.83, 5.188, 13.015], [6.04, 8.841, 13.015], [2.3, 7.018, 13.07], [5.077, 6.09, 15.334], [8.798, 7.945, 15.34], [1.361, 4.244, 15.38], [3.224, 0.515, 15.383], [6.935, 2.38, 15.394], [4.148, 3.305, 15.98], [0.44, 1.453, 15.985], [6.015, 8.867, 16.008], [7.854, 5.172, 16.007], [2.297, 7.017, 16.033], [7.866, 0.514, 17.663], [2.288, 2.386, 17.653], [0.435, 6.092, 17.675], [5.999, 4.243, 17.657], [4.165, 7.945, 17.668], [8.779, 3.298, 18.39], [3.234, 5.174, 18.387], [1.372, 8.881, 18.415], [6.938, 7.019, 18.394], [5.068, 1.451, 18.392], [7.87, 0.522, 20.8], [2.311, 2.332, 20.779], [0.406, 6.138, 20.783], [6.013, 4.242, 20.788], [4.156, 7.967, 20.807], [8.748, 3.293, 21.497], [3.254, 5.185, 21.462], [1.366, 8.887, 21.552], [6.926, 7.018, 21.576], [5.094, 1.457, 21.562]]}}], "notes_on_the_results": {"notes": ["in cell 1 the two interfaces together are rich in the semiconductor's anions, as the search could choose among a face's endings and add atoms; a real contact with fewer to draw on could have another barrier", "a negative interface energy may mean that the two crystals gain by reacting, or may come from where a free chemical potential was put in its range. The barrier is that of the arrangements found, and another search could give a different one", "the search could add or remove atoms at the chemical potentials given, as if from a reservoir, and the interface energy includes what that gained; had the two crystals been their only source, with pure elements left over, the same cells would give 0.00 J/m², or less if those elements reacted in turn", "the calculated gap is 0.2 to 0.4 eV narrower than the measured one"]}, "run_times": ["structure search with the learned potential PET-MAD, 2 runs (108 to 111 atoms): 524 to 853 s each on 16 vCPUs (AMD EPYC).", "r²SCAN relaxation in our DFT code (111 atoms): 127 s on 16 vCPUs (AMD EPYC).", "r²SCAN single point in our DFT code (111 atoms): 334 s on 60 vCPUs (AMD EPYC)."]}